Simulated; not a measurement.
{"formula": "TiF4", "space_group": "Pnma", "property": "point defect", "of": {"defect": "interstitial Li"}, "method": {"name": "HSE06 supercell at one k-point, with the atoms held where r²SCAN+rVV10 left them after a search in PBEsol, and corrected for its size", "program": "VASP 6.6.1, with our DFT code for the band gap and the permittivities, and pydefect 0.10.1 for the correction"}, "notes": ["Charges from +1 to −1 were calculated, in a supercell of 180 atoms whose images lie 9.4 Å apart. There, at one mean-value k-point, away from Γ, VASP relaxed eight defect structures with PBEsol, and then, with r²SCAN+rVV10, the best at each charge that the defect held. A relaxation stops, often at its first step in the second functional, once it is predicted to gain under 4 meV more in the first or 8 meV in the second, and that gain is counted. One that runs out of steps may have up to 50 meV left. The size correction (after Kumagai and Oba) uses a static permittivity of 5 to 22 by axis.", "Only its likeliest places were calculated, so a lower one may have been missed. Only the nearest neighbours are listed, so longer bonds may be left out.", "The remaining notes are on the crystal's structure and ground state.", "A real form can lie above another if it is made at high pressure or temperature. DFT can also misrank two forms, as r²SCAN puts rutile above anatase, and hcp Co above bcc.", "The gap of a halide in r²SCAN+rVV10 is typically 25 to 35% too narrow, by our tests."], "caution": "Some of these results are doubtful; see the notes after them.", "structure": {"cell": {"a": 22.131, "b": 3.859, "c": 9.401}, "sites": [["Ti", "4c", 0.0732, 0.25, 0.1434], ["Ti", "4c", 0.0983, 0.25, 0.5522], ["Ti", "4c", 0.2366, 0.25, 0.297], ["F", "4c", 0.0242, 0.25, 0.6169], ["F", "4c", 0.0694, 0.25, 0.3549], ["F", "4c", 0.0895, 0.25, 0.9633], ["F", "4c", 0.1386, 0.25, 0.7114], ["F", "4c", 0.1606, 0.25, 0.1847], ["F", "4c", 0.1769, 0.25, 0.4511], ["F", "4c", 0.2715, 0.25, 0.7992], ["F", "4c", 0.2753, 0.25, 0.1348], ["F", "4c", 0.296, 0.25, 0.4189], ["F", "4c", 0.3997, 0.25, 0.0345], ["F", "4c", 0.4218, 0.25, 0.6605], ["F", "4c", 0.4943, 0.25, 0.365]], "relaxed_in": "r²SCAN+rVV10", "starting_structure": "a calculated one from the Materials Project"}, "values": {"host_band_gap_eV": 6.46, "stable_charges": [1, 0], "transition_levels": [{"charges": "+1/0", "above_valence_band_eV": 5.93, "below_conduction_band_eV": 0.53}]}, "ground_state": {"method": "r²SCAN+rVV10", "program": "our DFT code", "energy_above_hull_meV_per_atom": 9, "magnetic_order": "none"}, "notes_on_the_results": {"notes": ["VASP then ran HSE06 on two of the defect's structures and on the perfect cell, with the atoms held. Those are the states that were stable in r²SCAN or might become so, and the hybrid hasn't tested any other charge. The valence-band top is the perfect cell's highest level, moved by r²SCAN's step from its k-point to the true top, and the gap of 6.5 eV is HSE06's by our DFT code.", "As the Fermi level rises through the gap, the defect's charge goes from +1 to 0. (+1/0) lies 5.93 eV above the valence-band top and 0.53 eV below the conduction-band bottom. No negative state was found to be stable in the gap.", "Counting from the valence-band top, the study from r²SCAN+rVV10's energies, in the same gap, has (+1/0) at 5.57 eV. Not all of that study's levels are settled.", "At a charge of +1, it has 6 F at 1.96 to 2.24 Å. At a charge of 0, with one unpaired electron and 81% of the atoms' spin on five Ti, it has 6 F at 1.96 to 2.27 Å.", "HSE06 often makes so wide a gap too narrow, by a few tenths of an eV or, in the widest, by over 2 eV, so levels may lie further from one edge or both than is given, and one just inside the true gap may be missed.", "The remaining notes are on the crystal's structure and ground state.", "The crystal lies 9 meV per atom above another structure of this formula, one from our own calculations in space group P-42_1m."], "on_the_method": {"known_error": "This sort of defect wasn't checked systematically, but donors' levels deeper than 0.1 eV were 0.3 eV from measured ones on average, and anion vacancies' 0.5 eV."}}, "run_times": {"this_property": ["Our DFT code, r²SCAN single point (60 atoms, 12 k-points): 35 s on 4 vCPUs (AMD EPYC).", "Our DFT code, r²SCAN single point (60 atoms, 48 k-points): 28 s on 16 vCPUs (AMD EPYC).", "Our DFT code, r²SCAN single point with band energies, 3 runs (60 atoms, 12 k-points): from 11 s (bands at 6 k-points) to 40 s (bands at 49 k-points) on 16 vCPUs (AMD EPYC), summing to 65 s.", "Our DFT code, HSE06 single point with band energies (60 atoms, 10 k-points, bands at 1 k-point): 3.5 min on 32 vCPUs (AMD EPYC).", "Our DFT code, r²SCAN single point with band energies (60 atoms, 24 k-points, bands at 4 k-points): 15 s on 16 vCPUs (AMD EPYC).", "Our DFT code, r²SCAN DFPT Γ-point phonons, permittivity and Born charges with their ground state (60 atoms, 12 k-points, further k-points of its own for the field's response): 4.1 min on 16 vCPUs (AMD EPYC).", "pydefect, finite-size charge corrections, 10 runs: 3 to 5 s each on 4 vCPUs (AMD EPYC), summing to 41 s.", "Its runs, timed or not, include those on the perfect crystal, and the semilocal search for the defect's structures."]}}